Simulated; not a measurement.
{"formula": "Y4FeGa6Ge6", "space_group": "Im-3m", "property": "magnetic moments under pressure", "method": {"name": "r²SCAN, from cells of slightly less and more volume with the shape and atoms relaxed, at 0 K", "program": "dft", "known_error": "In our tests of r²SCAN on three strongly magnetic metals, the net moment's fall with pressure was within 12% of the measured one in two of them, but three times too small in YFe₂, and in 29 crystals whose d ln m/d ln V was 1 or more, another meta-GGA found no magnetic order in half, and typically differed by a factor of two in the rest."}, "notes": ["The remaining notes are on the crystal's structure and ground state.", "r²SCAN puts the magnetic metals Cr, Fe and Co too low in energy beside many of their compounds, so one that has been made can seem unstable, most of all where that element is among its competing phases.", "r²SCAN can give a metal moments that are too large, or that the real one lacks, and can choose the wrong order."], "structure": {"cell": {"a": 8.594}, "sites": [["Y", "8c", 0.25, 0.25, 0.25], ["Fe", "2a", 0, 0, 0], ["Ga", "12d", 0.25, 0, 0.5], ["Ge", "12e", 0.2916, 0, 0]], "relaxed_in": "r²SCAN", "starting_structure": "a calculated one from the Materials Project"}, "values": {"log_moment_slope_with_log_volume": 1.74, "hydrostatic_bulk_modulus_GPa": 81.1}, "ground_state": {"method": "r²SCAN", "program": "dft", "energy_above_hull_meV_per_atom": 79, "magnetic_order": "antiferromagnetic"}, "notes_on_the_results": {"notes": ["With 2% less and more volume (steps of 0.02 in ln V), and the shape and atoms relaxed, in the same magnetic order, the pressure changes by +1.69 and −1.55 GPa, which is a bulk modulus of 81.1 GPa.", "The integral of the spin density's size, which is 0.19 μB per atom, changes by −3.67% when squeezed and by +3.29% when stretched, so d ln m/d ln V is 1.74."]}, "run_times": {"this_property": ["r²SCAN relaxation in a fixed cell, 3 runs (34 atoms, 128 k-points, spin-polarised, 3 steps): 1.9 to 2.1 min each on 16 vCPUs (Intel Xeon), summing to 6.0 min."]}}